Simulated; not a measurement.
{"formula": "KLiSO4", "space_group": "P31c", "property": "Seebeck coefficient against doping and temperature", "of": {"carriers": "electrons"}, "method": {"name": "Boltzmann equation at a constant relaxation time, on HSE06's bands with spin–orbit coupling, as our own script fitted them to its levels and r²SCAN's", "program": "The DFT code and BoltzTraP2 26.3.1", "known_error": "In our only tests with gaps over 1 eV in r²SCAN, on three oxides and TiCoSb, whose gaps reach 2.2 eV, it fell short of all 14 measured coefficients, typically by a third. Our checks add no k-points between the lines that a note describes, so a value can occasionally be off by several times what they show, above all where many bands cross near an edge, as in a supercell."}, "notes": ["Each mass is that of one parabolic band with as many electrons and the same conductivity or Seebeck coefficient.", "The values without an axis are for grains of all orientations side by side.", "While one sign of carrier conducts, the coefficient depends on how the relaxation time changes with energy, and not on its length. The second set of values has scattering in proportion to the density of states, which in doped crystals missed measurements by more, nearly always falling short, and sometimes had the wrong sign.", "The highest power factor is sought among the dopings of 10¹⁷ to 10²¹ per cm³ that give the coefficient the carriers' own sign, and leave the Fermi level within 0.5 eV of the gap.", "Doping only moves the Fermi level in the static crystal's bands, which is crude at 10²¹ per cm³. Phonon drag and polarons are left out, and whether the crystal can be so doped or so heated isn't calculated.", "The remaining notes are on the crystal's structure and ground state.", "The gap in r²SCAN is typically 20 to 30% too narrow, by our tests."], "caution": "Some of these results are doubtful; see the notes after them.", "structure": {"cell": {"a": 5.11, "c": 8.706}, "sites": [["K", "2a", 0, 0, 0], ["Li", "2b", "1/3", "2/3", 0.1872], ["S", "2b", "1/3", "2/3", 0.7984], ["O", "2b", "1/3", "2/3", 0.9685], ["O", "6c", 0.0575, 0.3945, 0.7432]], "relaxed_in": "r²SCAN", "starting_structure": "a calculated one from the Materials Project"}, "values": {"net_doping_per_cm3": [1e+18, 1e+19, 1e+20, 1e+21], "seebeck_coefficient_microvolt_per_K": {"300 K": [-428, -235, -80, null], "600 K": [-517, -321, -142, null], "900 K": [-570, -373, -186, null]}, "seebeck_coefficient_with_scattering_by_density_of_states_microvolt_per_K": {"300 K": [-384, -194, -54, null], "600 K": [-471, -276, -104, null], "900 K": [-523, -326, -143, null]}, "seebeck_coefficient_by_axis_microvolt_per_K": {"a": {"300 K": [-428, -235, -80, null], "600 K": [-517, -321, -142, null], "900 K": [-571, -373, -186, null]}, "c": {"300 K": [-427, -234, -80, null], "600 K": [-517, -321, -142, null], "900 K": [-570, -373, -186, null]}}, "conductivity_over_relaxation_time_1e18_per_ohm_m_s": {"300 K": [0.047, 0.46, 4.5, null], "600 K": [0.046, 0.46, 4.5, null], "900 K": [0.045, 0.45, 4.4, null]}, "conductivity_over_relaxation_time_by_axis_1e18_per_ohm_m_s": {"a": {"300 K": [0.048, 0.48, 4.7, null], "600 K": [0.047, 0.47, 4.6, null], "900 K": [0.046, 0.46, 4.5, null]}, "c": {"300 K": [0.044, 0.44, 4.3, null], "600 K": [0.043, 0.43, 4.2, null], "900 K": [0.042, 0.42, 4.2, null]}}, "fermi_level_above_the_conduction_band_bottom_eV": {"300 K": [-0.06, 0.0, 0.12, null], "600 K": [-0.18, -0.06, 0.11, null], "900 K": [-0.32, -0.14, 0.08, null]}, "conductivity_mass_in_electron_masses": {"300 K": [0.61, 0.61, 0.62, null], "600 K": [0.62, 0.62, 0.63, null], "900 K": [0.63, 0.63, 0.64, null]}, "seebeck_mass_in_electron_masses": {"300 K": [0.6, 0.6, 0.6, null], "600 K": [0.6, 0.6, 0.61, null], "900 K": [0.61, 0.61, 0.61, null]}, "highest_power_factor_over_relaxation_time_1e10_W_per_m_K2_s": {"300 K": 3.2, "600 K": 9.0, "900 K": 16}, "doping_at_that_power_factor_per_cm3": {"300 K": 4e+19, "600 K": 1e+20, "900 K": 2e+20}, "seebeck_coefficient_at_that_power_factor_microvolt_per_K": {"300 K": -133, "600 K": -132, "900 K": -132}, "gap_of_these_bands_eV": 7.26}, "ground_state": {"method": "r²SCAN", "program": "dft", "energy_above_hull_meV_per_atom": 0, "magnetic_order": "none"}, "notes_on_the_results": {"notes": ["The bands are r²SCAN's, corrected by a fit to HSE06's own levels at 39 k-points. Near the edges the fit misses a point that is left out of it by about 1 meV, on average.", "The bands have a gap of 7.26 eV, against a gap of 6.10 eV in r²SCAN with spin–orbit coupling.", "Within 0.3 eV of their bottom, the conduction bands have minima at Γ (one valley).", "The sums count the calculated bands' states within 1.2 eV of the band edges, with BoltzTraP2's limit on the Fermi function's argument (fd._FD_XMAX) set to 60. For the second set, our script finds the mean squared velocity at each energy in bins of 0.005 meV, on up to eight randomly shifted k-meshes.", "BoltzTraP2 interpolated the bands from 217 k-points that symmetry leaves distinct, and misses further points near the edges by about 1 meV. The crystal's lattice planes lie up to 8.7 Å apart, so each k-point near a band edge was put on a line of 20 across the zone, at right angles to those planes. As a check, the sums were repeated with lines of half as many, and with a Fourier series that is smoother from one line to the next, each time with other random shifts. That changes the given tables of Seebeck coefficients and conductivities by 4% or less, with a coefficient's size taken as at least 86 μV/K and at most 500.", "A null Seebeck coefficient at one doping is where the Fermi level would lie over 0.5 eV beyond the gap, which wasn't calculated."]}, "run_times": {"this_property": ["r²SCAN+SOC single point with band energies, 3 runs (14 atoms, 48 k-points): from 10 s (bands at 8 k-points) to 17 s (bands at 40 k-points) on 16 vCPUs (AMD EPYC), summing to 41 s.", "Gaussian-process model of a hybrid's correction to the bands, 3 runs: 1 s each on 4 vCPUs (Intel Xeon), summing to 3 s.", "HSE06+SOC single point with band energies, 2 runs (14 atoms, 32 k-points, light settings): 1.8 min (bands at 13 k-points) and 2.8 min (bands at 18 k-points) on 16 vCPUs (AMD EPYC).", "r²SCAN+SOC single point with band energies (14 atoms, 48 k-points, bands at 168 k-points): 56 s on 16 vCPUs (Intel Xeon).", "BoltzTraP2, band interpolation and Boltzmann transport, 3 runs (14 atoms, 16 bands): from 28 s to 35 s (both of those: 217 irreducible k-points) on 4 vCPUs (AMD EPYC), summing to 95 s.", "BoltzTraP2, band interpolation and search for valleys (14 atoms, 16 bands, 55 irreducible k-points): 3 s on 4 vCPUs (AMD EPYC).", "Together these used 1.8 vCPU-hours."]}}